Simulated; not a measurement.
{"formula": "C19H18N2O", "space_group": "Cc", "property": "band gap", "method": {"name": "HSE06, without phonons or spin–orbit coupling, but for the values that name the coupling", "program": "dft", "known_error": ""}, "notes": ["Coordinates of k are in the reciprocal axes of the conventional cell."], "caution": "The crystal's structure or ground state is in some doubt; see the notes after the results.", "structure": {"cell": {"a": 27.58, "b": 6.768, "c": 7.811, "beta": 102.57}, "sites": [["C", "4a", 0, 0.0332, 0], ["C", "4a", 0.008, 0.3037, 0.6204], ["C", "4a", 0.0292, 0.1397, 0.5493], ["C", "4a", 0.0392, 0.4662, 0.6778], ["C", "4a", 0.0788, 0.1467, 0.5306], ["C", "4a", 0.088, 0.4683, 0.6608], ["C", "4a", 0.1082, 0.3092, 0.5852], ["C", "4a", 0.1859, 0.157, 0.2249], ["C", "4a", 0.1863, 0.2569, 0.0697], ["C", "4a", 0.2277, 0.1522, 0.3614], ["C", "4a", 0.2299, 0.3513, 0.0521], ["C", "4a", 0.2716, 0.2468, 0.3444], ["C", "4a", 0.272, 0.3464, 0.1868], ["C", "4a", 0.3117, 0.1606, 0.6455], ["C", "4a", 0.3627, 0.1327, 0.7635], ["C", "4a", 0.4284, 0.3878, 0.0902], ["C", "4a", 0.4335, 0.0427, 0.1919], ["C", "4a", 0.4524, 0.4527, 0.5194], ["C", "4a", 0.4565, 0.2078, 0.1355], ["H", "4a", 0.0172, 0.1561, 0.9464], ["H", "4a", 0.026, 0.4083, 0.2409], ["H", "4a", 0.0934, 0.0198, 0.4729], ["H", "4a", 0.1111, 0.4055, 0.2086], ["H", "4a", 0.1465, 0.3144, 0.5715], ["H", "4a", 0.1526, 0.0812, 0.242], ["H", "4a", 0.1536, 0.2618, -0.0364], ["H", "4a", 0.2254, 0.0752, 0.4807], ["H", "4a", 0.2311, 0.4287, -0.0685], ["H", "4a", 0.2895, 0.255, 0.7139], ["H", "4a", 0.2932, 0.0171, 0.6279], ["H", "4a", 0.3061, 0.4168, 0.1705], ["H", "4a", 0.3373, 0.3587, 0.4828], ["H", "4a", 0.3578, 0.1123, 0.897], ["H", "4a", 0.3696, 0.1739, 0.1908], ["H", "4a", 0.3861, 0.2623, 0.7606], ["H", "4a", 0.4303, 0.6784, 0.9786], ["H", "4a", 0.4534, 0.0964, 0.718], ["O", "4a", 0.3839, 0.4073, 0.1081], ["N", "4a", 0.3146, 0.2386, 0.4753], ["N", "4a", 0.3876, 0.0401, 0.2138]], "relaxed_in": "r²SCAN+rVV10", "starting_structure": "a measured one from the Crystallography Open Database"}, "values": {"band_gap_eV": 2.75, "gap_type": "direct", "valence_top_at": "zone-boundary point k = (1, 0, 0)", "conduction_bottom_at": "zone-boundary point k = (1, 0, 0)", "least_direct_gap_eV": 2.75, "band_gap_with_spin_orbit_eV": 2.75}, "ground_state": {"method": "r²SCAN+rVV10", "program": "dft", "energy_above_hull_meV_per_atom": 162, "band_gap_eV": 1.99, "magnetic_order": "none"}, "notes_on_the_results": {"notes": ["The conduction bands are as low at Γ, to within 0.01 eV.", "Spin–orbit coupling doesn't change the gap in r²SCAN on this structure, and so is taken not to change HSE06's.", "The remaining notes are on the crystal's structure and ground state.", "The crystal's relaxation moved far from the starting structure.", "Its volume ends 9% smaller and its cell's c ends 9% shorter than in the measured structure from which it began. The calculation leaves out thermal and zero-point expansion."]}, "run_times": {"this_property": ["HSE06 single point with band energies (80 atoms, 15 k-points, bands at 5 k-points): 55 s on 32 vCPUs (Intel Xeon).", "r²SCAN single point, 2 runs (80 atoms): 17 s (15 k-points) and 62 s (64 k-points) on 16 vCPUs (Intel Xeon).", "r²SCAN single point with band energies, 2 runs (80 atoms, 15 k-points): 31 s (bands at 10 k-points) and 39 s (bands at 26 k-points) on 16 vCPUs (Intel Xeon).", "r²SCAN+SOC single point with band energies (80 atoms, 15 k-points, with a search for the band edges over many further k-points): 3.6 min on 16 vCPUs (Intel Xeon).", "Together these used 2.1 vCPU-hours.", "Of these, the runs added for a study of the band edges with spin–orbit coupling (methods run: r²SCAN, r²SCAN+SOC) used 98 vCPU-minutes.", "A calculation may also rest on runs that weren't added for it."]}}